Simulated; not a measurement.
{"formula": "AgPbSeF", "space_group": "P4/nmm", "property": "spin–orbit splittings at the band edges", "method": {"name": "r²SCAN with spin–orbit coupling", "program": "dft", "known_error": "In our tests on 11 semiconductors with no atom heavier than tellurium, r²SCAN's split-off energies were typically 5% under the measured ones (in Carrier and Wei, arXiv:cond-mat/0403409), while its gaps are usually too narrow, and its spin splittings have had only one test against measurement (Sakano et al., arXiv:1205.3005)."}, "notes": ["The bands, and so the gap, were made self-consistent with spin–orbit coupling, with no atom moved.", "The crystal has an inversion, which with time reversal keeps every level twofold, so no band's spins are split.", "Coordinates of k are in the reciprocal axes of the conventional cell.", "The remaining notes are on the crystal's structure and ground state.", "r²SCAN puts Cu's and Ag's filled d levels too high, so such a compound's gap is typically 0.6 to 1.1 eV too narrow, and can close.", "With spin–orbit coupling a gap in r²SCAN is usually too narrow, so it needn't be nearer the real one than the gap without."], "values": {"r²SCAN_gap_without_the_coupling_eV": 1.53, "r²SCAN_gap_with_the_coupling_eV": 1.36, "valence_top_at": "near k = (0.18, 0.18, 0.02)", "conduction_bottom_at": "Γ", "valence_spin_splitting_meV": 0, "valence_spin_splitting_coefficient_α_eV_Å": 0, "conduction_spin_splitting_meV": 0, "conduction_spin_splitting_coefficient_α_eV_Å": 0}, "structure": {"origin_choice": 2, "cell": {"a": 4.127, "c": 9.53}, "sites": [["Ag", "2a", 0.75, 0.25, 0], ["Pb", "2c", 0.25, 0.25, 0.3436], ["Se", "2c", 0.25, 0.25, 0.8038], ["F", "2b", 0.75, 0.25, 0.5]], "relaxed_in": "r²SCAN", "starting_structure": "a calculated one, made by putting other elements into a structure from the Materials Project or the Crystallography Open Database and relaxing it with the learned potential PET-OMat"}, "ground_state": {"method": "r²SCAN", "program": "dft", "energy_above_hull_meV_per_atom": 4, "magnetic_order": "none"}, "notes_on_the_results": {"notes": ["Without the coupling, neither edge is a threefold level that lies clear of the other bands, so no split-off energy is given."]}, "run_times": {"this_property": ["r²SCAN+SOC single point with band energies (8 atoms, 64 k-points, with a search for the band edges over many further k-points): 7 s on 16 vCPUs (AMD EPYC)."]}}